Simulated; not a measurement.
{"formula": "Zn2TeSe", "space_group": "P-4m2", "property": "point defect", "of": {"defect": "N on Se's site"}, "method": {"name": "HSE06 supercell at one k-point, with the atoms held where r²SCAN+rVV10 left them after a search in PBEsol, and corrected for its size", "program": "VASP 6.6.1, with our DFT code for the band gap and the permittivities, and pydefect 0.10.1 for the correction", "known_error": "Only two deep acceptors' levels were checked, which were 0.06 and 0.13 eV deeper than measured."}, "notes": ["Charges from +1 to −1 were calculated, in a supercell of 48 atoms whose images lie 11.0 Å apart. There, at one mean-value k-point, away from Γ, VASP relaxed eight defect structures with PBEsol, and then, with r²SCAN+rVV10, the best at each charge that the defect held. A relaxation stops, often at its first step in the second functional, once it is predicted to gain under 4 meV more in the first or 8 meV in the second, and that gain is counted. One that runs out of steps may have up to 50 meV left. The size correction (after Kumagai and Oba) uses a static permittivity of 9.9 to 10.1 by axis.", "Only the nearest neighbours are listed, so longer bonds may be left out.", "A shallow level's depth isn't the hybrid's own, since the model takes its mass and permittivity from the study in r²SCAN.", "The remaining notes are on the crystal's structure and ground state.", "The gap in r²SCAN+rVV10 is typically 20 to 30% too narrow, by our tests.", "With spin–orbit coupling a gap in r²SCAN+rVV10 is usually too narrow, so it needn't be nearer the real one than the gap without."], "caution": "Some of these results are doubtful; see the notes after them.", "values": {"host_band_gap_eV": 1.99, "stable_charges": [0, -1], "transition_levels": [{"charges": "0/-1", "above_valence_band_eV": 0.07, "below_conduction_band_eV": 1.91, "kind": "shallow acceptor"}]}, "structure": {"cell": {"a": 4.152, "c": 5.847}, "sites": [["Zn", "2g", 0, 0.5, 0.2686], ["Te", "1a", 0, 0, 0], ["Se", "1c", 0.5, 0.5, 0.5]], "relaxed_in": "r²SCAN+rVV10", "starting_structure": "an ordered model of a disordered alloy, made by putting other elements into a structure from the Materials Project or the Crystallography Open Database and relaxing it with the learned potential PET-OMat"}, "ground_state": {"method": "r²SCAN+rVV10", "program": "our DFT code", "energy_above_hull_meV_per_atom": 25, "magnetic_order": "none"}, "repeats": [{"of": "the study of a defect in HSE06", "report": ["Our DFT code repeated one HSE06 run for each charge that counts, on the structure that was picked from VASP's runs, with its own PAW files. Counting from the valence-band top, it has (0/−1) shallow, about 0.072 eV from the valence-band top by a hydrogen-like model (shallow, about 0.072 eV from the valence-band top by a hydrogen-like model). VASP's values are in brackets. Any hydrogen-like estimate comes from our DFT code's own mass. The gap, the step from the supercell's k-point to the true valence-band top and the permittivity weren't repeated. Our DFT code's orbitals weren't examined, so VASP's runs decide which states count. A shallow level is a hydrogen-like estimate, and the search for a deeper state wasn't repeated.", "VASP finds no donor level, and the states that our DFT code repeated give none.", "The repeat doesn't remove any doubt that the notes give."], "run_times": {"this_calculation": ["Our DFT code, HSE06 single point, 2 runs (48 atoms, 1 k-point): 57 s (charged cell) and 76 s on 16 vCPUs (AMD EPYC).", "pydefect, finite-size charge corrections: 2 s on 4 vCPUs (Intel Xeon).", "Our DFT code, r²SCAN+rVV10 single point with band energies (4 atoms, 245 k-points, bands at 26 k-points): 8 s on 4 vCPUs (AMD EPYC).", "Together these used 36 vCPU-minutes."]}}], "notes_on_the_results": {"notes": ["VASP then ran HSE06 on two of the defect's structures and on the perfect cell, with the atoms held. Those are the states that were stable in r²SCAN or might become so, and the hybrid hasn't tested any other charge. The valence-band top is the perfect cell's highest level, moved by r²SCAN's step from its k-point to the true top, and the gap of 2.0 eV is HSE06's by our DFT code. These values leave out spin–orbit coupling, which narrows the ground state's gap by 0.23 eV.", "As the Fermi level rises through the gap, the defect's charge goes from 0 to −1. (0/−1) is shallow: no deeper state of its hole was found, and a hydrogen-like model with a calculated band mass of 0.53 free-electron masses binds it by roughly 0.072 eV. No positive state was found to be stable in the gap.", "Counting from the valence-band top, the study from r²SCAN+rVV10's energies, in the same gap, has (0/−1) shallow, about 0.072 eV from the valence-band top by a hydrogen-like model.", "At a charge of −1, it has 4 Zn at 1.98 Å, where Se had 4 Zn at 2.48 Å.", "In HSE06 some of the charge is in a band at a charge of 0, so that state is left out.", "These further numbers aren't settled. A state at a charge of 0 isn't counted, since some of the charge is in a band. If it is counted, then by HSE06's own states, at 0 and −1, (0/−1) lies 0.22 eV above the valence-band top. The energy of so spread a hole depends on the cell. At its one k-point, the perfect crystal's highest filled level lies 0.10 eV below the valence-band top, and the hole gains up to 0.11 eV by exchange with itself.", "The remaining notes are on the crystal's structure and ground state.", "Another structure of this formula, one from Alexandria in space group I-42d, lies 11 meV per atom below the crystal."]}, "run_times": {"this_property": ["Our DFT code, r²SCAN single point, 2 runs (4 atoms): 8 s (96 k-points) and 14 s (392 k-points) on 4 vCPUs (Intel Xeon).", "Our DFT code, r²SCAN single point with band energies, 3 runs (4 atoms): from 7 s (96 k-points, bands at 3 k-points) to 19 s (96 k-points, bands at 78 k-points) on 4 vCPUs (Intel Xeon), summing to 35 s.", "Our DFT code, HSE06 single point with band energies (4 atoms, 108 k-points, bands at 1 k-point): 13 s on 16 vCPUs (AMD EPYC).", "Our DFT code, r²SCAN DFPT Γ-point phonons, permittivity and Born charges with their ground state (4 atoms, 150 k-points, 968-point k-mesh for the density and further k-points of its own for the field's response): 1.9 min on 4 vCPUs (Intel Xeon).", "pydefect, finite-size charge corrections, 8 runs: 2 to 3 s each on 4 vCPUs (Intel Xeon), summing to 17 s.", "Its runs, timed or not, include those on the perfect crystal, and the semilocal search for the defect's structures."]}}